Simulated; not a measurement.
{"title": "Diffusion of Sb through Zr, by vacancies", "series": ["Guests in Zr, on the host's site", "Sb in elemental metals, on the host's site"], "method": "Plane-wave PAW DFT in our DFT code, in a neutral periodic cell of the ideal crystal, of fixed size, at 0 K, with no zero-point energy or spin–orbit coupling. The learned potential PET-MAD-S 1.6 proposed starting structures, and gives none of the values. r²SCAN relaxed them with quicker settings: a 2×2×2 k-mesh, a smearing of 0.2 eV, coarser grids, larger cores for a host's late metals, and plane waves that fade out around 390 eV. r²SCAN's energies are single points at those structures, on a 5×5×4 mesh (interpolated from a coarser one) with that cutoff at 390 eV and a search for lower electronic and magnetic states, and are extrapolated from a smearing of 0.1 eV to none. PBEsol, RPBE and optB86b-vdW gave single points on the coarse mesh, with spin only where r²SCAN has moments and with those structures stretched to each one's own lattice, and take r²SCAN's correction for the mesh.", "search": "The potential found 8 forms and tried 25 paths between them. r²SCAN then made 9 relaxations, screened the saddles that could matter by single points, and made 4 climbing-image elastic bands, from bent starts. No saddle's vibrations were calculated. The search allows one vacancy, within 5.8 Å of the guest, and at most one host atom on a wrong site, so it leaves out clusters of vacancies. This is diffusion through the perfect lattice, while in a real film grain boundaries are often much faster.", "definitions": "The migration barrier is the highest saddle of the lowest path found on which the guest can travel without end, over the defect's lowest form. The pair has to travel as a whole, so the vacancy must also get round the guest, or leave it and come back. A binding energy is positive where the two attract. The activation energies are the highest saddle over the lone guest on its site, with and without the cost of making the vacancy, and hold at low temperature while few guests are paired. But where a vacancy costs less than the binding energy, most guests on these sites are paired in equilibrium, so the one with equilibrium vacancies counts from the pair, and equals the migration barrier. Clusters aren't allowed for. A guest that prefers another sort of site has to pay that difference too. A removed host atom joins the host. A relaxation volume is by how much the defect would swell the crystal at a fixed shape (which the bulk modulus also assumes), and directions are on the conventional cell's three axes.", "known_errors": "Against measurements, the main method's activation energies were 7% off on average (0.23 eV, and at worst 32% too low, for Pt in Pt) for self-diffusion in 9 metals, and 6% off on average (0.22 eV, and at worst 17% too high, for Al in Zr) for 14 solutes in Ni, W, Ti and Zr. Differences between guests in one host were off by 0.28 eV, which is 74% of their mean size, and 10 of the 11 over 0.3 eV had the right sign. That misses our mark for the differences. The barrier wasn't checked apart from the other terms. In tests, a final mesh 1.6 times as dense moved 9 barriers by 0.01 eV on average (0.4% of their size, and 0.03 eV at most), and 21 vacancies' formation energies by 0.03 eV on average (1.4% of their size, and 0.13 eV at most). Cells of twice the size moved 14 barriers by 0.09 eV on average (3.0% of their size, and 0.39 eV at most), and 12 vacancies' formation energies by 0.07 eV on average (2.3% of their size, and 0.29 eV at most). VASP in our DFT code's place moved 7 barriers by 0.01 eV on average (0.3% of their size, and 0.02 eV at most), and 4 vacancies' formation energies by 0.01 eV on average (0.3% of their size, and 0.02 eV at most). The search can miss a lower path or form. Of 53 routes that a test searched again, twice as hard and with other potentials, 4 ended with a saddle or a resting form over 0.1 eV lower, and 2 with one that much higher, by up to 23% of the barrier. Binding energies are less sure in proportion. The denser mesh moved 7 of them by 0.03 eV on average (9% of their size, and 0.06 eV at most), and the larger cells moved 10 by 0.04 eV (10%, and 0.14 eV at most).", "host": {"name": "Zr", "structure": "hexagonal close-packed", "space_group": "P6_3/mmc (194)", "r²SCAN lattice constants, Å": [3.245, 3.245, 5.155], "r²SCAN bulk modulus, GPa": 95, "supercell": "96 sites, at least 12.98 Å from their images"}, "values": {"migration barrier, eV": {"r²SCAN": 1.07, "PBEsol": 1.07, "RPBE": 0.94, "optB86b-vdW": 1.0}, "vacancy's formation energy, eV": {"r²SCAN": 2.29, "PBEsol": 2.18, "RPBE": 2.05, "optB86b-vdW": 2.17}, "activation energy with equilibrium vacancies, eV": {"r²SCAN": 3.1, "PBEsol": 3.04, "RPBE": 2.78, "optB86b-vdW": 2.96}, "binding energy of the lowest pair, eV": {"r²SCAN": 0.26, "PBEsol": 0.2, "RPBE": 0.22, "optB86b-vdW": 0.21}, "activation energy at a fixed concentration of vacancies, eV": {"r²SCAN": 0.8, "PBEsol": 0.87, "RPBE": 0.72, "optB86b-vdW": 0.79}, "r²SCAN binding energy of a pair 5.59 Å apart, partly with the quicker settings, eV": -0.07, "the path's highest hop that moves the guest": {"in which": "the guest moves 3.24 Å", "its top over the lowest pair, eV": {"r²SCAN": 1.07, "PBEsol": 1.07, "RPBE": 0.94, "optB86b-vdW": 1.0}}, "directions": "That barrier is for travel within the (0 0 1) plane or any equivalent. A vacancy that goes further than 5.8 Å from the guest wasn't tried, and might open more directions at that barrier.", "migration barrier in all three dimensions (an upper bound), eV": {"r²SCAN": 1.39, "PBEsol": 1.29, "RPBE": 1.17, "optB86b-vdW": 1.22}, "agreement": "r²SCAN, PBEsol, RPBE and optB86b-vdW put the migration barrier from 0.94 to 1.07 eV, a spread of 12% of r²SCAN's value."}, "rates": {"about": "Each is log₁₀ of a rate in s⁻¹, as ν exp(−E/kT) with that functional's energy. ν is 1.9 THz, the frequency in a sine-shaped well of the limiting hop's r²SCAN height, length and mass. That leaves out the entropy and the number of equivalent hops, which can add two or more decades, and an error of 0.1 eV is 0.75 decades at 400 °C.", "one pair's passages over the highest saddle": {"100 °C": {"r²SCAN": -2.1, "PBEsol": -2.2, "RPBE": -0.4, "optB86b-vdW": -1.3}, "400 °C": {"r²SCAN": 4.3, "PBEsol": 4.3, "RPBE": 5.2, "optB86b-vdW": 4.8}, "800 °C": {"r²SCAN": 7.3, "PBEsol": 7.3, "RPBE": 7.9, "optB86b-vdW": 7.6}}, "one guest atom's, with equilibrium vacancies": {"100 °C": {"r²SCAN": -29.5, "PBEsol": -28.8, "RPBE": -25.2, "optB86b-vdW": -27.7}, "400 °C": {"r²SCAN": -10.9, "PBEsol": -10.5, "RPBE": -8.5, "optB86b-vdW": -9.9}, "800 °C": {"r²SCAN": -2.3, "PBEsol": -2.0, "RPBE": -0.8, "optB86b-vdW": -1.6}}}, "the lowest form, in r²SCAN": {"form": "The guest is on a site of Zr, 0.01 Å from its centre. Empty site: Zr (3.2 Å from the guest).", "guest's nearest atoms' distances, Å": {"Zr": [3.1, 3.11, 3.12, 3.14, 3.15, 3.15, 3.16, 3.21, 3.21, 3.23, 3.24]}, "guest's moment, μB": 0.0, "relaxation volume, Å³": -15.0, "atoms around the guest (x y z from it, Å)": "Zr 0.13 1.77 2.55; Zr -1.48 -1.00 2.54; Zr 1.62 -0.93 -2.51; Zr 3.14 0.06 0.10; Zr 1.52 -2.76 0.09; Zr -0.02 1.83 -2.56; Zr -1.60 -0.91 -2.57; Zr -1.63 2.76 0.01; Zr -3.21 0.03 0.01; Zr 1.62 2.80 -0.03; Zr -1.62 -2.80 -0.03"}, "the highest saddle, in r²SCAN": {"on a hop in which": "the guest moves 3.24 Å", "guest's nearest atoms' distances, Å": {"Zr": [2.88, 3.0, 3.01, 3.03, 3.33, 3.34, 3.35, 3.37]}, "guest's moment, μB": 0.0, "relaxation volume, Å³": -10.2, "atoms around the guest (x y z from it, Å)": "Zr 0.01 2.88 -0.02; Zr 0.02 -1.38 2.66; Zr 0.02 -1.38 -2.68; Zr 0.01 -3.03 -0.01; Zr -1.60 1.58 2.45; Zr 1.63 1.58 2.46; Zr -1.60 1.58 -2.49; Zr 1.63 1.58 -2.49"}, "path": {"about": "Energies here are r²SCAN's with the quicker settings, over form A, which is the lowest with the final ones. These hops can be repeated without end, and each round advances the guest by 2.81 Å along [1 2 0] on average.", "forms": {"A": {"energy, eV": 0.0, "form": "The guest is on a site of Zr, 0.01 Å from its centre. Empty site: Zr (3.2 Å from the guest)."}, "B": {"energy, eV": 0.07, "form": "The guest is on a site of Zr, 0.0 Å from its centre. Empty site: Zr (3.2 Å from the guest)."}}, "hops": [{"from": "A", "to": "B", "in which": "an atom of Zr moves 3.01 Å", "top, eV": 0.73}, {"from": "B", "to": "B", "in which": "the guest moves 3.24 Å", "top, eV": 1.06}, {"from": "B", "to": "A", "in which": "an atom of Zr moves 3.01 Å", "top, eV": 0.73}, {"from": "A", "to": "A", "in which": "an atom of Zr moves 2.92 Å", "top, eV": 0.43}]}, "run_times": ["r²SCAN relaxation of the perfect supercell, in our DFT code (96 atoms): 91 s on 16 vCPUs (AMD EPYC).", "r²SCAN single points at the full cutoff, on the fine mesh with a search for lower electronic states, and on the coarse mesh, in our DFT code, 2 runs (95 to 96 atoms): 557 to 639 s each on 16 vCPUs (AMD EPYC).", "single points in PBEsol, RPBE, optB86b-vdW, in our DFT code, 2 runs (95 to 96 atoms): 147 to 154 s each on 8 vCPUs (AMD EPYC).", "relaxations of a reference crystal or molecule in each functional, in our DFT code, 4 runs (2 to 6 atoms): 6 to 56 s each on 8 vCPUs (AMD EPYC).", "a search for forms and paths with the learned potential PET-MAD-S 1.6, which only proposes structures (95 atoms): 205 s on 8 vCPUs (AMD EPYC).", "a stretch of the search for the lowest path, which is many r²SCAN relaxations and elastic bands, in our DFT code (95 atoms): 121 s on one H100.", "r²SCAN single points at the full cutoff, on the fine mesh with a search for lower electronic states, and on the coarse mesh, in our DFT code, 5 runs (95 to 96 atoms): 34 to 44 s each on one H100.", "single points in PBEsol, RPBE, optB86b-vdW, in our DFT code, 2 runs (95 to 96 atoms): 10 to 35 s each on one H100.", "a search for single sites' forms with the learned potential PET-MAD-S 1.6, which only proposes structures, 2 runs (95 to 96 atoms): 53 to 129 s each on 4 vCPUs (AMD EPYC).", "r²SCAN relaxations of one site, in our DFT code, 2 runs (95 to 96 atoms): 86 to 156 s each on 8 vCPUs (AMD EPYC, AMD EPYC 9755)."]}